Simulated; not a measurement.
{"formula": "ScZr2Fe3", "space_group": "P4/mmm", "property": "orbital make-up of the electronic states", "method": {"name": "r²SCAN, with Löwdin's projections of the states", "program": "our DFT code", "known_error": "In our tests on 61 crystals, our DFT code and VASP agreed within 0.05 eV on a centre and 1 point on a share nine times in ten, but another choice of orbitals often changes a share by 10 to 60% of itself, and typically moves a centre by 0.1 eV, or by 0.3 for an early metal's d and 0.7 for a metal's p."}, "notes": ["Our DFT code projects the states on free atoms' orbitals, made orthogonal by Löwdin's method, and our own script averages over energy, so counts and shares are approximate.", "A shell's centre is the mean energy of the middle 80% of its filled states, over all its element's atoms, and its marks are the means around their 10% and 90% points. Its count includes its share of the bonds, so a formally empty shell has one too.", "Energies are from the Fermi level, and states are counted down to −12 eV, or −17 for Sc 3d and Zr 4d. A shell may have gaps between its marks, so its centre is a mean and needn't be a level. Weight in a distant band can pull a mark far out, and the centre too.", "Densities of states are of both spins, and are converged to about 5%, except beside narrow peaks and in dips. Those at the Fermi level are averaged over about 0.1 eV, so beside a steep edge they take in its tail.", "The rest of the states lies in shells that aren't named, such as most elements' outer s, or in no orbital, as between the atoms. Most metals' empty p shells aren't projected on, so their neighbours' counts and shares take in part of that weight.", "The d shell of Sc is wide enough to take in part of the neighbours' states, so its weight in the filled states and at the Fermi level can be too high.", "The remaining notes are on the crystal's structure and ground state.", "r²SCAN puts the magnetic metals Cr, Fe and Co too low in energy beside many of their compounds, so one that has been made can seem unstable, most of all where that element is among its competing phases.", "r²SCAN can give a metal moments that are too large, or that the real one lacks, and can choose the wrong order."], "values": {"filled_shells": {"Sc 3d": {"electrons_per_atom": 1.9, "centre_eV": -1.52, "lower_mark_eV": -3.3, "upper_mark_eV": -0.4}, "Zr 4d": {"electrons_per_atom": 3.2, "centre_eV": -2.06, "lower_mark_eV": -3.7, "upper_mark_eV": -0.6}, "Fe 3d": {"electrons_per_atom": 6.9, "centre_eV": -1.69, "lower_mark_eV": -3.0, "upper_mark_eV": -0.4}}, "states_at_the_fermi_level_per_eV_per_atom": 1.04, "mean_states_per_eV_per_atom_in_ranges_from_the_fermi_level": {"−1.5 to 0 eV": 1.52, "−0.3 to 0 eV": 1.14, "0 to 0.3 eV": 0.73, "0 to 1.5 eV": 0.77}, "shares_at_the_fermi_level_percent": {"Fe 3d": 71, "Zr 4d": 12, "Sc 3d": 7, "the rest": 10}, "states_at_the_fermi_level_per_eV_per_atom_of_its_element": {"Sc 3d": 0.44, "Zr 4d": 0.38, "Fe 3d": 1.47}}, "structure": {"cell": {"a": 3.204, "c": 9.555}, "sites": [["Sc", "1a", 0, 0, 0], ["Zr", "2g", 0, 0, 0.3337], ["Fe", "1d", 0.5, 0.5, 0.5], ["Fe", "2h", 0.5, 0.5, 0.1733]], "relaxed_in": "r²SCAN", "starting_structure": "a guess, made by putting other elements into a known structure and scaling its cell"}, "ground_state": {"method": "r²SCAN", "program": "our DFT code", "energy_above_hull_meV_per_atom": 187, "magnetic_order": "antiferromagnetic"}, "notes_on_the_results": {"notes": ["Within 1.5 eV of the Fermi level the density of states, per eV and atom and averaged over about 0.1 eV, is highest (1.82) at −1.15 eV. It stays above half of that from −1.53 to +0.08 eV, which reaches beyond those 1.5 eV. Within 1.5 eV of the Fermi level it is lowest (0.52) at +0.35 eV."]}, "run_times": {"this_property": ["Our DFT code, r²SCAN single point with density of states (12 atoms, 363 k-points, 1,600-point k-mesh for the density of states, spin-polarised): 41 s on 16 vCPUs (AMD EPYC)."]}}